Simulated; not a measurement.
{"material": "amorphous Hf₄₄Si₃₈Zr₁₈ oxynitride with 28% N", "family": "amorphous high-κ oxides", "design": {"base": "Hf", "second": "Zr", "second_percent": 18, "third": "Si", "third_percent": 38, "fourth": null, "fourth_percent": 0, "nitrogen": 28}, "nominal_atomic_percent": {"Hf": 15.97, "N": 17.83, "O": 45.86, "Si": 13.8, "Zr": 6.54}, "method": "One cell of this glass, which learned potentials quenched from the melt and DFT then relaxed. One cell's values scatter about the glass's. Springs kept the hot anions from pairing. So fast a quench leaves more disorder than a real glass has, and the composition may really crystallise or unmix. VASP then calculated the cells in r²SCAN+rVV10 at one k-point, without spin. A cell counts as relaxed if no force is over 0.15 eV/Å. A learned potential proposes how the ions follow a strain or a field, and directions in which it slides are pinned. That can leave one cell's modulus a fifth too high. The moduli are Voigt's averages, an upper bound. Neighbours are counted within 1.32 times the cation's usual distance to its three nearest anions, and their means are over the cations. The mean bond length averages each kind of bond's median. The formation energy is from the elements' crystals and molecules, whose runs had their own cutoff and k-meshes, with no correction. The electrons' responses are plain r²SCAN's. The spectrum is of independent electrons on a finer mesh, with the empty bands raised by HSE06's shift. Tauc's line is fitted where α is 30,000 to 200,000 per cm, and no gap is given where it ends well below the cells' lowest transitions. The index is at 633 nm, from ε∞ in a finite field, with that spectrum's dispersion.", "check_against_measurements": {"summary": "Against measurements on dense films and bulk glasses of oxides and oxynitrides, this method's mean error, and its root-mean-square error in a change, were: density 1% low and 5% (45 cases); Young's modulus 18% low and 21% (29 cases); index 1% high and 3% (34 cases); dielectric constant κ 3% low and 37% (76 cases); Tauc gap 13% low and 23% (31 cases, and 1 with no value). Over amorphous materials of all sorts, they were 1% high and 2% for 50 bond lengths, and 1% high and 13% for 53 coordination numbers. No formation energy or thermal conductivity was compared.", "properties": {"density": {"bar": "met", "least_change_taken_as_resolved": "12%"}, "Young's modulus": {"bar": "missed, with an error in a change of 21% (23% among films), against a bar of 11% and 64% for predicting no change", "least_change_taken_as_resolved": "26%"}, "refractive index": {"bar": "missed, with an error in a change of 4.1% among films, against a bar of 3.5% and 19% for predicting no change", "least_change_taken_as_resolved": "7%"}, "dielectric constant κ": {"bar": "missed, with an error in a change of 37% (45% among films), against a bar of 15% and 90% for predicting no change", "least_change_taken_as_resolved": "57%"}, "Tauc gap": {"bar": "missed, with an error in a change of 23%, against a bar of 9% and 39% for predicting no change", "least_change_taken_as_resolved": "26%"}, "mean bond length": {"bar": "missed, with an error in a change of 2.7% among films, against a bar of 2% and 22% for predicting no change", "least_change_taken_as_resolved": "4%"}, "mean coordination number": {"bar": "missed, with an error in a change of 13% (15% among films), against a bar of 10% and 69% for predicting no change", "least_change_taken_as_resolved": "17%"}}}, "atoms_in_the_cell": {"Hf": 17, "N": 18, "O": 47, "Si": 14, "Zr": 6}, "density_g_per_cm3": 6.578, "youngs_modulus_gpa": 135.966, "mean_coordination": 5.378, "mean_bond_length_angstrom": 2.014, "formation_energy_ev_per_atom": -2.82, "bulk_modulus_gpa": 115.036, "shear_modulus_gpa": 52.174, "failures": [], "structure_from_the_learned_potential": {"cubic_cell_side_angstrom": 10.838, "positions_angstrom": {"Hf": [[6.431, 4.668, 8.696], [2.83, 7.712, 3.548], [7.186, 2.772, 5.28], [1.525, 8.964, 10.202], [6.199, 6.245, 2.974], [3.195, 4.458, 2.884], [8.529, 5.588, 6.283], [5.402, 0.511, 7.065], [7.44, 7.925, 8.87], [9.489, 0.888, 2.981], [8.865, 6.414, 0.485], [0.582, 3.67, 7.357], [10.326, 8.72, 7.515], [8.273, 10.466, 6.117], [2.474, 2.448, 9.488], [10.24, 4.264, 3.415], [4.506, 7.361, 0.466]], "N": [[1.458, 8.255, 8.175], [6.293, 2.798, 1.187], [6.453, 9.591, 6.3], [3.428, 9.078, 0.359], [9.477, 9.889, 2.066], [4.317, 8.083, 5.131], [0.761, 2.372, 5.68], [0.337, 8.162, 3.195], [4.399, 10.686, 5.254], [0.628, 2.068, 8.73], [4.855, 2.385, 5.792], [1.454, 4.23, 3.865], [0.255, 0.065, 4.351], [9.693, 8.705, 5.295], [7.352, 1.359, 7.018], [0.254, 7.851, 0.466], [2.891, 1.784, 3.604], [10.203, 0.17, 7.001]], "O": [[4.075, 10.141, 8.142], [4.929, 4.319, 10.029], [6.401, 0.4, 9.269], [8.484, 9.45, 8.043], [7.294, 3.008, 9.206], [4.933, 5.204, 1.57], [7.46, 0.477, 1.888], [3.627, 7.12, 7.439], [2.878, 9.581, 3.05], [3.641, 3.079, 1.306], [5.622, 8.42, 9.822], [7.469, 5.991, 9.831], [10.175, 5.618, 10.137], [7.055, 4.196, 6.677], [4.955, 0.32, 1.217], [8.258, 1.006, 4.552], [0.216, 2.266, 2.968], [8.996, 1.084, 9.318], [4.705, 4.655, 7.358], [10.347, 5.428, 1.833], [4.515, 2.071, 8.376], [4.31, 5.481, 4.246], [8.852, 3.829, 4.89], [9.844, 6.065, 4.618], [1.439, 5.494, 7.817], [6.468, 7.444, 1.282], [6.576, 3.992, 3.58], [6.575, 6.543, 7.541], [2.898, 0.718, 10.451], [2.383, 6.107, 2.04], [5.597, 1.466, 3.495], [8.349, 8.315, 10.688], [6.386, 9.281, 3.539], [0.122, 10.166, 9.312], [8.779, 2.885, 2.392], [9.174, 7.084, 7.613], [1.81, 3.991, 10.494], [7.651, 5.177, 1.699], [2.62, 3.238, 7.522], [4.502, 7.497, 2.506], [2.646, 6.738, 9.968], [9.635, 4.411, 7.345], [6.839, 6.437, 4.902], [1.608, 8.478, 5.291], [8.469, 7.473, 2.837], [1.938, 10.834, 6.539], [1.055, 10.235, 1.2]], "Si": [[4.174, 3.136, 7.16], [4.97, 3.788, 0.704], [0.352, 9.258, 4.545], [0.604, 0.701, 5.932], [7.55, 1.493, 8.744], [9.669, 7.536, 3.956], [1.426, 2.518, 4.118], [10.431, 0.731, 8.649], [5.483, 9.363, 4.901], [0.022, 9.001, 1.695], [6.058, 1.269, 1.932], [4.27, 1.378, 4.512], [2.279, 6.751, 8.303], [7.376, 3.658, 2.181]], "Zr": [[1.011, 5.684, 0.323], [7.571, 9.177, 1.825], [3.043, 9.158, 6.63], [5.106, 6.335, 6.061], [4.682, 10.319, 10.037], [2.848, 0.181, 1.748]]}}, "structure_relaxed_by_dft": {"cubic_cell_side_angstrom": 10.792, "positions_angstrom": {"Hf": [[6.432, 4.661, 8.649], [2.809, 7.619, 3.543], [7.167, 2.751, 5.254], [1.552, 8.955, 10.15], [6.179, 6.239, 2.955], [3.204, 4.373, 2.879], [8.476, 5.593, 6.249], [5.387, 0.495, 7.048], [7.393, 7.915, 8.812], [9.452, 0.898, 2.937], [8.839, 6.407, 0.47], [0.553, 3.659, 7.365], [10.297, 8.694, 7.502], [8.246, 10.404, 6.067], [2.46, 2.403, 9.473], [10.19, 4.261, 3.4], [4.478, 7.291, 0.469]], "N": [[1.484, 8.229, 8.138], [6.272, 2.792, 1.162], [6.416, 9.53, 6.288], [3.425, 9.026, 0.406], [9.436, 9.842, 2.049], [4.295, 8.036, 5.104], [0.729, 2.384, 5.67], [0.341, 8.112, 3.169], [4.377, 10.636, 5.225], [0.604, 2.054, 8.723], [4.836, 2.371, 5.803], [1.444, 4.239, 3.857], [0.258, 0.074, 4.329], [9.637, 8.672, 5.257], [7.332, 1.35, 6.993], [0.257, 7.818, 0.437], [2.906, 1.844, 3.59], [10.141, 0.179, 6.976]], "O": [[4.045, 10.101, 8.108], [4.927, 4.381, 9.983], [6.372, 0.375, 9.221], [8.448, 9.422, 7.996], [7.249, 2.99, 9.184], [4.903, 5.168, 1.583], [7.444, 0.495, 1.875], [3.637, 7.085, 7.41], [2.849, 9.51, 3.06], [3.621, 3.032, 1.23], [5.572, 8.364, 9.763], [7.463, 5.991, 9.768], [10.132, 5.552, 10.09], [7.01, 4.181, 6.639], [4.937, 0.326, 1.208], [8.23, 1.005, 4.518], [0.225, 2.266, 2.948], [8.946, 1.051, 9.333], [4.68, 4.636, 7.358], [10.302, 5.437, 1.834], [4.499, 2.064, 8.394], [4.264, 5.439, 4.243], [8.809, 3.826, 4.873], [9.79, 6.045, 4.593], [1.431, 5.48, 7.768], [6.436, 7.405, 1.244], [6.546, 3.993, 3.555], [6.578, 6.516, 7.48], [2.831, 0.629, 10.381], [2.394, 6.051, 2.031], [5.591, 1.483, 3.492], [8.308, 8.316, 10.63], [6.37, 9.242, 3.515], [0.105, 10.093, 9.265], [8.751, 2.888, 2.373], [9.157, 7.07, 7.59], [1.803, 3.972, 10.438], [7.616, 5.173, 1.671], [2.589, 3.2, 7.512], [4.492, 7.458, 2.51], [2.65, 6.708, 9.931], [9.56, 4.399, 7.328], [6.824, 6.425, 4.875], [1.592, 8.416, 5.276], [8.434, 7.437, 2.778], [1.92, 0.006, 6.522], [1.04, 10.201, 1.193]], "Si": [[4.148, 3.118, 7.165], [4.952, 3.778, 0.677], [0.354, 9.216, 4.515], [0.59, 0.713, 5.914], [7.521, 1.478, 8.717], [9.617, 7.508, 3.919], [1.416, 2.531, 4.118], [10.369, 0.719, 8.627], [5.458, 9.313, 4.873], [0.019, 8.953, 1.671], [6.035, 1.276, 1.924], [4.258, 1.383, 4.514], [2.289, 6.721, 8.271], [7.348, 3.659, 2.155]], "Zr": [[1.011, 5.66, 0.328], [7.535, 9.155, 1.769], [3.027, 9.115, 6.6], [5.079, 6.29, 6.032], [4.66, 10.257, 10.001], [2.835, 0.138, 1.765]]}}, "run_times": ["melt and quench on the learned potential PET-MAD-S 1.6 (with VASP's single points, to correct its pressure), 6 runs (99 to 102 atoms): 5,676 to 6,120 s each on 4 vCPUs (AMD EPYC).", "r²SCAN+rVV10 relaxation in VASP, 6 runs (99 to 102 atoms): 282 to 935 s each on 16 vCPUs (AMD EPYC).", "r²SCAN response to a field in VASP, 4 runs (99 to 102 atoms): 1,862 to 3,262 s each on 16 vCPUs (AMD EPYC).", "r²SCAN+rVV10 force constants in VASP, 4 runs (99 to 102 atoms): 615 to 816 s each on 16 vCPUs (AMD EPYC).", "r²SCAN+rVV10 elastic constants in VASP, 6 runs (99 to 102 atoms): 763 to 1,568 s each on 16 vCPUs (AMD EPYC, Intel Xeon).", "HSE06 levels in VASP, 4 runs (99 to 102 atoms): 232 to 270 s each on 16 vCPUs (AMD EPYC).", "r²SCAN optical spectrum in VASP, 4 runs (99 to 102 atoms): 594 to 1,297 s each on 16 vCPUs (AMD EPYC, Intel Xeon)."]}